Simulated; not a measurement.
{"formula": "NH4PdCl3", "space_group": "P-4m2", "property": "effective masses", "method": {"name": "r²SCAN without spin–orbit coupling or phonons, as the bare bands' conductivity masses, averaged over each edge's carriers at 300 K", "program": "The DFT code and BoltzTraP2 26.3.1", "known_error": "We have no test on magnets, whose masses depend strongly on the functional."}, "notes": ["A carrier's mass is the harmonic mean over directions.", "The distance to the next band is the least at one k-point, among the states within 0.1 eV of the edge.", "The moments are held in their order, which a real crystal may have lost at 300 K. Another order, even of nearly the same energy, can halve or double a heavy mass.", "The remaining notes are on the crystal's structure and ground state.", "r²SCAN can choose the wrong magnetic order, or give one to a crystal that really has none."], "caution": "Some of these results are doubtful; see the notes after them.", "values": {"electron_mass_mₑ": 0.55, "electron_masses_by_direction_mₑ": {"in the ab plane": 0.62, "along c": 0.44}, "electron_density_of_states_mass_mₑ": 1.4, "effective_density_of_conduction_states_at_300_K_per_cm3": 4.2e+19, "distance_to_the_next_conduction_band_of_its_spin_eV": 1.71, "hole_mass_mₑ": 0.27, "hole_masses_by_direction_mₑ": {"in the ab plane": 0.44, "along c": 0.15}, "hole_density_of_states_mass_mₑ": 1.7, "effective_density_of_valence_states_at_300_K_per_cm3": 5.4e+19, "distance_to_the_next_valence_band_of_its_spin_eV": 0.01}, "structure": {"cell": {"a": 4.969, "c": 4.924}, "sites": [["N", "1a", 0, 0, 0], ["H", "4j", 0.1682, 0, 0.1209], ["Pd", "1c", 0.5, 0.5, 0.5], ["Cl", "1b", 0.5, 0.5, 0], ["Cl", "2g", 0, 0.5, 0.5135]], "relaxed_in": "r²SCAN", "starting_structure": "a calculated one from the Alexandria database"}, "ground_state": {"method": "r²SCAN", "program": "dft", "energy_above_hull_meV_per_atom": 12, "magnetic_order": "antiferromagnetic"}, "notes_on_the_results": {"notes": ["The gap of these bands, 0.23 eV, is well under HSE06's, 1.28, so a light band's mass is probably too light.", "The magnetic cell is twice as large as the crystal's primitive cell. That folds the bands, so the next band can be the same one, brought from another wavevector.", "The remaining notes are on the crystal's structure and ground state.", "Without a U, the gap in r²SCAN of a compound with moments on an open d shell can be several times too narrow."]}, "run_times": {"this_property": ["r²SCAN single point with band energies, 7 runs (18 atoms, 192 k-points, spin-polarised): from 11 s (bands at 30 k-points) to 1.9 min (bands at 320 k-points) on 16 vCPUs (Intel Xeon), summing to 5.0 min.", "BoltzTraP2, band interpolation and Boltzmann transport (18 atoms, 6 bands, 676 irreducible k-points): 11 s on 4 vCPUs (AMD EPYC).", "Together these used 81 vCPU-minutes."]}}